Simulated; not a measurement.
{"formula": "Zn2GeSiN4", "space_group": "I-4", "property": "barrier to an ion's migration", "of": {"ion": "Zn", "charge": 2, "mechanism": "interstitial", "path": "the easiest"}, "method": {"name": "HSE06 in a supercell, on paths from nudged elastic bands in the learned potential PET-MAD", "program": "The DFT code, with UPET 0.3.1 and ASE 3.30 for the paths", "known_error": "In our tests on 21 barriers of charged defects in insulators, nearly all of them vacancies, HSE06 missed the measured one by 0.16 eV on average and was too low in 17, where r²SCAN missed by 0.13 eV."}, "notes": ["The barrier is the least energy, above the lowest form of one isolated interstitial, at which the hops that were found join into an endless path. The energy to make the interstitial, its binding to other defects, and zero-point motion are left out.", "The supercell has 64 atoms and repeats every 9.0 Å, with the crystal's lattice held. The interstitial is made by adding Zn²⁺, against a uniform background charge, so no polaron goes with it. The lattice is r²SCAN's, and HSE06's own could give another barrier. The potential has no notion of charge, so its own energies may be those of another charge.", "The potential's own figures, the hops' lengths and the size corrections come from structures that the learned potential PET-MAD relaxed and DFT didn't. The potential was trained on r²SCAN, and has no notion of charge.", "Each energy has its own size correction, for the strain between the defect and its periodic copies, which the potential finds in a cell of 320 atoms. By a sum over point charges, the charge's interaction with its copies makes the barrier too high by about 0.6 eV divided by the static permittivity, which wasn't calculated.", "HSE06 samples the supercell's whole zone with one special k-point.", "The search follows a limited number of forms and hops, and can miss a lower path.", "Fixed settings of the search for hops, unless a run says otherwise: BFGS relaxes the defect's forms to 0.015 eV/Å or for 150 steps, whichever comes first. Each hop is first relaxed halfway along, in up to 5 of the roomiest ways past the atoms in between. Only hops that may bear on a barrier, and a few more, get a band, by one of those ways. Another way gets one only if its middle lies below that band's top, so a lower way can be missed. A band starts with 5 to 9 images between its ends, and has springs of 1 eV/Å² and the improved tangent. FIRE moves it to 0.3 eV/Å or for 25 steps, and then, with its top image climbing and looser limits for the others, to 0.04 eV/Å or for 80 steps. A band that passes a resting place is split there. A top image that hasn't settled is then moved on its own, by BFGS. A hop is given up if its ends relax to other places, if over 0.12 eV/Å is left on its top image, or if an atom jumps over 2.2 Å between images. In a larger cell BFGS relaxes each form and saddle to 0.01 eV/Å or for 110 steps, with a saddle kept from moving along its unstable mode, or along its band if none is found. It counts as lost there if its fastest atom's distance to one of its 4 nearest neighbours changes by over 0.3 Å. Any band still running 120 minutes into the search is stopped, and so is any relaxation at 180 minutes.", "Fixed settings of the denser bands in PET-MAD: up to 12 hops that still have no saddle, and may decide the easiest path or the barrier that was asked for, get such bands from two starts, and keep the lower. Those have 7 to 35 images between their ends, whatever number the run has set, and springs of 5 eV/Å². FIRE moves them whole for up to 250 steps, and only then do their top images climb, by BFGS. They are given up 220 minutes into the search, and in this potential the search's other two limits on time are 180 minutes longer than usual.", "Fixed settings of DFT's correction of a hop: it takes up to 10 quasi-Newton steps, which start from the potential's force constants and move no atom over 0.2 Å. They end once the next is predicted to change the energy by under 0.02 eV, or 0.06 after the last that is allowed, and that change is added. A saddle whose first forces reach 0.15 eV/Å (rms) is also tested by a step off it, if any step is left. HSE06 takes its own such steps after the semilocal functional's, from that one's geometry and force constants wherever it has settled the cell.", "The remaining notes are on the crystal's structure and ground state.", "The gap in r²SCAN is typically 20 to 30% too narrow, by our tests."], "values": {"barrier_eV": 0.73, "path_crosses_the_crystal": "in the ab plane", "hops_calculated_in_DFT": [{"between": "form A and form A", "atoms_move_by_Å": [2.29, 2.29], "saddle_above_the_lowest_form_eV": 0.73}], "energy_above_the_lowest_form_eV": {"form A": 0.0, "form B": 0.17}, "neighbours_of_the_ion_that_moves_farthest": {"at_the_limiting_saddle": "2 N at 1.81 Å and 2 Si at 2.58 to 2.66 Å", "nearest_other_atom_there": "Zn at 2.32 Å", "nearest_N_there_had_they_not_moved": "1.63 Å", "nearest_N_when_it_is_on_its_lattice_site": "4 at 2.04 Å"}, "size_correction_in_the_barrier_eV": -0.04, "by_the_learned_potential_alone": {"barrier_eV": 0.75, "energies_along_the_limiting_hop_without_size_correction_eV": [0.0, 0.28, 0.65, 0.79, 0.67, 0.3, 0.0], "limiting_hop_bows_by_Å": 0.0}}, "structure": {"cell": {"a": 4.496, "c": 8.515}, "sites": [["Zn", "2a", 0, 0, 0], ["Zn", "2c", 0, 0.5, 0.25], ["Ge", "2b", 0, 0, 0.5], ["Si", "2d", 0, 0.5, 0.75], ["N", "8g", 0.2059, 0.2607, 0.6299]], "relaxed_in": "r²SCAN", "starting_structure": "a calculated one from the Open Quantum Materials Database"}, "ground_state": {"method": "r²SCAN", "program": "dft", "energy_above_hull_meV_per_atom": 9, "magnetic_order": "none"}, "notes_on_the_results": {"notes": ["As the potential relaxes it, without DFT, the interstitial can rest in several forms. Form A is at (0.00, 0.00, 0.20), with 4 N at 1.90 to 2.05 Å, 2 Si at 2.44 Å, 1 Ge at 2.65 Å and 3 Zn at 2.28 to 2.47 Å. Form B, which is 0.10 eV higher, is at (0.00, 0.50, 0.05), with 4 N at 1.93 to 2.05 Å, 2 Ge at 2.47 Å, 1 Si at 2.61 Å and 3 Zn at 2.28 to 2.46 Å.", "The path that was followed crosses the crystal along a, or along a like direction in a separate row. With other hops, which only the potential followed here and puts no higher than the limiting one, a path crosses the crystal in the ab plane.", "For comparison, r²SCAN by the DFT code puts the limiting saddle 0.60 eV above the same form of the interstitial, with the same correction for the cell's size, where HSE06 has 0.73. r²SCAN's forces were already small for the saddle, which it left as the potential had relaxed it.", "On the interstitial as r²SCAN had relaxed it, HSE06 found forces of 0.10 eV/Å (rms), for which the change from relaxing, under 0.02 eV, was only estimated. On the saddle as the potential had relaxed it, HSE06 found forces of 0.12 eV/Å (rms), and took 1 step, which moved atoms by up to 0.03 Å.", "Of 16 candidate hops, the potential has a finished band for 14. The search dropped 2 of the 16 beforehand, for lying over about 5 eV halfway or for sliding to another resting place. With no correction for the cell's size, it has the limiting hop's top at 0.79 eV. The lowest hops that this calculation left to the potential are one from form A to form A, in which 2 atoms move together, by 1.69 and 1.69 Å, with its top at 0.15 eV; one from form B to form B, in which 2 atoms move together, by 1.71 and 1.71 Å, at 0.35 eV; one from form A to form B, of 2.59 Å in the bc plane, at 0.95 eV.", "HSE06's barrier was sought only for the easiest path. In the semilocal functional, the easiest path takes 0.60 eV, and joining hops into one network in all three directions takes 0.99 eV, by a calculation that rests partly on structures which only the potential relaxed.", "In the supercell the potential has 0.79 eV for the saddle that limits its own easiest path, and on the same structures, with no atom moved, a second potential, PET-OMat, has 0.50 eV."]}, "run_times": {"this_property": ["HSE06 single point, 5 runs: from 5 s (8 atoms, 32 k-points) to 29 s (65 atoms, 1 k-point, charged cell) on 16 vCPUs (AMD EPYC), summing to 1.8 min.", "r²SCAN single point, 6 runs: from 4 s (8 atoms, 32 k-points) to 18 s (65 atoms, 1 k-point, charged cell) on 4 vCPUs (AMD EPYC), summing to 81 s.", "The learned potential PET-MAD, relaxations and nudged elastic bands for an interstitial's hops, then single points of the smaller cell in PET-OMat (65 atoms, at least 14 paths, minima and saddles relaxed again with 321 atoms): 43 min on 16 vCPUs (AMD EPYC).", "The learned potential PET-MAD, finite-difference Hessian to precondition DFT's steps, 3 runs (65 atoms): 55 to 60 s each on 4 vCPUs (AMD EPYC), summing to 2.9 min.", "Together these used 12 vCPU-hours."]}}